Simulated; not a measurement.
{"material": "amorphous SiO₂/largely crystalline HfO₂ with an oxide layer of 75% Nb and 25% Ge", "family": "dipole layers between amorphous silica and largely crystalline hafnia", "design": {"dopant": "Ge", "codopant": "Nb", "share": 75}, "added_cations_1e14_per_cm2": {"Ge": 1.81, "Nb": 5.44}, "method": "Learned potentials made this structure. NEP89 quenched the two films, and PET-MAD relaxed them, and then, with every mass set to 25 u, melted the middle of the stack at 5000 K, held it at 3200 K for 4.5 ps, cooled it to 1400 K in 9 ps and then to 100 K, and relaxed it. r²SCAN at 500 eV (PAW, Γ point, dipole correction) then relaxed it for up to 12 steps, towards 0.12 eV/Å. Atoms tagged 0 stayed where the potentials put them, and those tagged 2 moved as one body. The undoped stacks' and crystalline oxides' values were calculated beforehand in the DFT code, with the same PAW files. A threshold shift is the vacuum step of a blank, which is the same stack with a layer of HfO₂, less this stack's.", "check_against_measurements": "This method missed its check: for six elements, differences between mean shifts were 0.32 V off, where 0.25 was allowed and predicting no change gives 0.44. That supports a large change's direction, and not its size. The other quantities are unchecked. No measured shift was compared for Ge. No measured shift was compared for Nb.", "limits": "There is no silicon channel, gate metal or fixed charge, and the layer was put at the interface by hand. The potentials have no explicit long-range electrostatics. PET-MAD's energies favour large dipoles more than r²SCAN's do, so it probably exaggerates differences between layers. The slab's free faces can set its gap. The melt's height is fixed by an assumed volume for each oxide, which the added thickness mostly repeats.", "note": "This is one small glass. Its step scatters from glass to glass by 0.6 to 1.2 V, depending on the layer, so only the mean of many is a prediction. A state's shares are as the DFT code divides it among the atoms, and another division would give other shares.", "zero_of_the_shifts": "The blank only adds HfO₂ to HfO₂, which should shift nothing, yet its vacuum step lies 0.26 ± 0.05 V from that of the stack with no layer, for an unknown cause. So the zero of these shifts is unsure by about that much, and those from the blank were mostly more negative than the measured ones. This layer's mean shift is negative from the blank and positive from the stack with no layer, so the calculation doesn't show which way it moves a threshold.", "threshold_shift_of_all_cells_V": {"mean": -0.16, "standard_error": 0.061, "cells": 126, "mean_from_the_stack_with_no_layer": 0.1}, "r2SCAN": {"vacuum_step_hafnia_less_silica_eV": 0.071, "slab_gap_eV": 2.216, "highest_filled_state_shares": {"O": 0.96, "Si": 0.0, "Hf": 0.04, "Nb": 0.0, "Ge": 0.0}, "lowest_empty_state_shares": {"O": 0.33, "Si": 0.01, "Hf": 0.03, "Nb": 0.6, "Ge": 0.03}, "threshold_shift_V": -1.767, "largest_force_left_eV_per_angstrom": 0.111, "dopants": {"Ge": {"effective_coordination_number": 3.97, "oxygen_bond_angstrom": 1.753, "share_of_its_oxygens_on_Si": 0.25, "share_of_its_oxygens_on_Hf": 0.5}, "Nb": {"effective_coordination_number": 4.49, "oxygen_bond_angstrom": 1.906, "share_of_its_oxygens_on_Si": 0.11, "share_of_its_oxygens_on_Hf": 0.78}}, "Si_O_Si_bridges": 42, "oxygens_on_one_Si": 12, "O_O_bonds": 0}, "structure_from_the_learned_potentials": {"cell_angstrom": [10.5, 10.5, 30.0], "elements": "O O O O O Si Si O O O O O O O Si O O Si O O O Si Si Si Si O O Si O O O Si O Si O O O O O O O Si O O O Si O Si O O Si Si O O Si O Si O O Si Si O O O Si O Si O O Si O Si O O O O Hf Hf O Hf Hf O O O O O O O O Hf O O Hf Hf O Hf O Hf Hf O O O Hf O Hf Hf O Hf O Hf O O O O Hf O Hf Hf O Hf O Hf O Hf O O O O O O O O O O O O O O O Hf Hf Hf O O O Nb Nb O O O O O O Ge Nb O O O Ge O Nb O Nb O O O Nb O O O O", "tags": "000100001100000111100001011101001111100100100110101111101101001110011110211212212211111222212122211111211222112122121222111211122212112221212112111111111111111111111111111", "positions_angstrom": [[8.595, 2.858, 5.41], [7.49, 2.323, 7.72], [4.572, 2.184, 8.005], [4.188, 6.099, 12.567], [8.938, 7.068, 8.662], [7.246, 3.088, 6.311], [4.482, 1.883, 6.416], [7.182, 4.684, 6.594], [6.946, 2.415, 11.451], [2.392, 1.219, 9.041], [0.291, 10.341, 8.075], [3.583, 8.041, 5.958], [9.866, 8.601, 6.368], [5.073, 6.066, 6.522], [10.054, 2.414, 6.012], [8.745, 3.95, 12.476], [1.597, 5.519, 12.299], [3.934, 1.707, 9.358], [4.163, 2.729, 10.548], [5.875, 2.416, 5.731], [7.478, 7.368, 6.56], [3.532, 6.531, 6.562], [8.811, 2.454, 8.642], [3.715, 7.288, 13.57], [6.568, 6.095, 7.097], [8.567, 3.605, 9.754], [1.988, 9.618, 10.683], [3.726, 2.253, 12.047], [2.935, 6.519, 8.083], [3.176, 5.082, 10.328], [10.207, 0.818, 5.674], [3.209, 9.513, 6.546], [3.442, 3.677, 12.743], [1.127, 7.071, 12.262], [0.111, 7.32, 13.524], [0.795, 0.902, 16.21], [9.103, 1.167, 9.55], [2.65, 5.409, 5.749], [6.499, 6.269, 8.718], [4.369, 0.21, 9.925], [4.184, 0.282, 6.17], [2.167, 3.931, 6.29], [0.726, 5.623, 9.276], [8.343, 9.506, 8.187], [10.048, 2.59, 7.622], [7.212, 6.298, 10.208], [4.896, 1.333, 12.652], [9.527, 10.202, 9.084], [8.792, 5.955, 10.684], [0.786, 3.398, 5.586], [3.133, 5.05, 11.959], [2.764, 5.405, 17.75], [9.232, 9.38, 10.491], [10.287, 3.976, 18.4], [10.032, 6.534, 9.831], [2.064, 4.099, 7.924], [2.87, 10.194, 9.457], [4.106, 6.226, 17.288], [1.741, 9.798, 5.95], [7.752, 3.779, 11.165], [8.673, 8.107, 7.392], [3.147, 9.31, 8.148], [2.497, 7.943, 12.552], [6.635, 4.977, 10.998], [7.865, 9.064, 11.367], [3.262, 2.797, 5.885], [2.335, 5.307, 8.995], [7.007, 7.801, 10.799], [6.876, 10.328, 11.51], [6.493, 1.158, 12.356], [8.381, 8.753, 12.9], [0.245, 10.005, 6.484], [3.908, 2.738, 24.523], [2.772, 10.081, 13.804], [2.593, 2.382, 20.482], [1.466, 2.737, 24.584], [0.882, 1.121, 20.472], [2.615, 4.487, 24.158], [9.116, 7.986, 22.569], [10.423, 9.646, 17.242], [0.027, 6.236, 23.059], [9.156, 9.742, 24.52], [7.545, 4.483, 17.424], [5.336, 8.626, 18.368], [3.805, 1.181, 18.298], [6.052, 2.413, 16.475], [7.195, 1.141, 13.804], [9.156, 2.741, 24.522], [6.714, 2.739, 24.576], [2.614, 0.987, 24.157], [6.395, 0.989, 22.758], [10.204, 6.344, 20.919], [7.861, 4.488, 24.151], [9.602, 4.546, 20.213], [1.466, 9.735, 24.582], [0.029, 2.738, 23.053], [9.118, 0.995, 22.566], [7.472, 1.2, 15.749], [4.167, 1.051, 20.275], [5.05, 9.811, 20.923], [8.699, 6.453, 18.878], [7.223, 8.481, 20.109], [2.615, 7.986, 24.159], [9.061, 10.123, 15.5], [4.103, 2.569, 17.024], [5.277, 6.239, 23.049], [6.391, 4.489, 22.76], [7.862, 7.988, 24.151], [5.018, 7.886, 14.273], [0.952, 6.723, 15.52], [3.868, 0.989, 22.572], [0.368, 4.878, 14.846], [6.715, 6.239, 24.575], [3.908, 9.741, 24.529], [5.062, 7.923, 20.289], [3.866, 7.993, 22.572], [9.285, 8.136, 20.294], [7.864, 0.989, 24.149], [1.143, 0.988, 22.768], [0.03, 9.736, 23.053], [0.398, 8.364, 18.927], [3.993, 4.273, 20.497], [10.436, 2.851, 20.927], [5.277, 2.738, 23.05], [5.165, 2.689, 20.971], [3.194, 7.712, 19.645], [1.977, 9.557, 17.529], [1.141, 4.489, 22.772], [1.468, 6.236, 24.59], [3.911, 6.239, 24.526], [2.404, 10.265, 20.212], [6.716, 9.74, 24.577], [8.364, 1.845, 17.603], [10.319, 9.82, 20.957], [9.113, 4.495, 22.567], [3.864, 4.493, 22.569], [9.156, 6.238, 24.531], [7.778, 3.731, 19.96], [1.143, 7.983, 22.77], [4.89, 7.761, 16.338], [5.277, 9.74, 23.054], [10.257, 2.397, 17.265], [4.028, 9.523, 16.144], [6.393, 7.99, 22.76], [2.681, 5.083, 19.326], [8.23, 6.264, 17.091], [6.913, 3.065, 18.495], [6.709, 10.149, 16.732], [1.494, 6.304, 17.318], [0.383, 7.458, 10.892], [0.868, 8.908, 15.386], [3.304, 1.624, 15.466], [5.129, 5.994, 20.862], [2.071, 8.88, 19.167], [6.862, 9.834, 18.581], [8.738, 9.458, 18.41], [2.843, 6.847, 14.876], [9.152, 2.648, 15.353], [1.931, 10.322, 12.308], [8.174, 5.394, 15.08], [2.54, 10.464, 15.657], [0.244, 10.214, 12.888], [9.8, 9.158, 14.07], [2.3, 1.494, 11.994], [6.816, 7.295, 16.686], [6.38, 1.06, 19.187], [9.243, 4.209, 14.297], [9.622, 7.388, 16.302], [2.697, 3.969, 16.977], [0.167, 0.937, 18.609], [5.101, 3.686, 18.633]]}, "structure_after_r2SCAN": {"cell_angstrom": [10.5, 10.5, 30.0], "elements": "O O O O O Si Si O O O O O O O Si O O Si O O O Si Si Si Si O O Si O O O Si O Si O O O O O O O Si O O O Si O Si O O Si Si O O Si O Si O O Si Si O O O Si O Si O O Si O Si O O O O Hf Hf O Hf Hf O O O O O O O O Hf O O Hf Hf O Hf O Hf Hf O O O Hf O Hf Hf O Hf O Hf O O O O Hf O Hf Hf O Hf O Hf O Hf O O O O O O O O O O O O O O O Hf Hf Hf O O O Nb Nb O O O O O O Ge Nb O O O Ge O Nb O Nb O O O Nb O O O O", "tags": "000100001100000111100001011101001111100100100110101111101101001110011110211212212211111222212122211111211222112122121222111211122212112221212112111111111111111111111111111", "positions_angstrom": [[8.595, 2.858, 5.41], [7.49, 2.323, 7.72], [4.572, 2.184, 8.005], [4.196, 6.152, 12.539], [8.938, 7.068, 8.662], [7.246, 3.088, 6.311], [4.482, 1.883, 6.416], [7.182, 4.684, 6.594], [6.977, 2.419, 11.407], [2.416, 1.227, 9.043], [0.291, 10.341, 8.075], [3.583, 8.041, 5.958], [9.866, 8.601, 6.368], [5.073, 6.066, 6.522], [10.054, 2.414, 6.012], [8.79, 3.94, 12.434], [1.611, 5.561, 12.264], [3.959, 1.705, 9.369], [4.192, 2.723, 10.556], [5.875, 2.416, 5.731], [7.478, 7.368, 6.56], [3.532, 6.531, 6.562], [8.811, 2.454, 8.642], [3.717, 7.342, 13.547], [6.568, 6.095, 7.097], [8.587, 3.628, 9.726], [1.996, 9.644, 10.675], [3.757, 2.273, 12.068], [2.935, 6.519, 8.083], [3.188, 5.077, 10.314], [10.207, 0.818, 5.674], [3.209, 9.513, 6.546], [3.447, 3.712, 12.722], [1.14, 7.111, 12.227], [0.127, 7.354, 13.479], [0.817, 0.937, 16.193], [9.102, 1.167, 9.544], [2.65, 5.409, 5.749], [6.499, 6.269, 8.718], [4.391, 0.202, 9.913], [4.184, 0.282, 6.17], [2.167, 3.931, 6.29], [0.727, 5.623, 9.265], [8.343, 9.506, 8.187], [10.048, 2.59, 7.622], [7.224, 6.309, 10.208], [4.95, 1.387, 12.677], [9.527, 10.202, 9.084], [8.807, 5.972, 10.687], [0.786, 3.398, 5.586], [3.146, 5.088, 11.947], [2.778, 5.46, 17.693], [9.236, 9.39, 10.491], [10.292, 4.015, 18.356], [10.041, 6.542, 9.824], [2.064, 4.099, 7.924], [2.886, 10.199, 9.457], [4.107, 6.301, 17.229], [1.741, 9.798, 5.95], [7.781, 3.788, 11.148], [8.673, 8.107, 7.392], [3.147, 9.31, 8.148], [2.508, 7.995, 12.5], [6.657, 4.983, 10.991], [7.873, 9.076, 11.378], [3.262, 2.797, 5.885], [2.335, 5.307, 8.995], [7.02, 7.816, 10.787], [6.876, 10.333, 11.521], [6.538, 1.187, 12.351], [8.398, 8.765, 12.9], [0.245, 10.005, 6.484], [3.838, 2.781, 24.49], [2.832, 10.054, 13.825], [2.55, 2.42, 20.442], [1.397, 2.78, 24.55], [0.842, 1.159, 20.457], [2.546, 4.53, 24.125], [9.046, 8.029, 22.536], [10.433, 9.686, 17.238], [-0.042, 6.279, 23.026], [9.087, 9.785, 24.486], [7.592, 4.47, 17.363], [5.377, 8.647, 18.343], [3.765, 1.253, 18.244], [6.068, 2.424, 16.435], [7.277, 1.192, 13.775], [9.086, 2.784, 24.489], [6.645, 2.782, 24.543], [2.545, 1.03, 24.124], [6.326, 1.032, 22.725], [10.167, 6.374, 20.884], [7.792, 4.531, 24.117], [9.581, 4.579, 20.18], [1.397, 9.778, 24.549], [-0.04, 2.781, 23.02], [9.049, 1.038, 22.532], [7.493, 1.215, 15.739], [4.121, 1.092, 20.237], [5.022, 9.859, 20.876], [8.685, 6.476, 18.83], [7.214, 8.516, 20.082], [2.545, 8.028, 24.126], [9.081, 10.158, 15.495], [4.123, 2.624, 16.97], [5.208, 6.282, 23.016], [6.322, 4.532, 22.726], [7.793, 8.031, 24.118], [5.006, 7.952, 14.259], [0.945, 6.728, 15.482], [3.798, 1.032, 22.538], [0.409, 4.878, 14.793], [6.646, 6.282, 24.542], [3.839, 9.784, 24.496], [5.079, 7.964, 20.276], [3.797, 8.036, 22.539], [9.269, 8.167, 20.272], [7.795, 1.032, 24.116], [1.074, 1.031, 22.734], [-0.039, 9.779, 23.019], [0.394, 8.386, 18.906], [3.961, 4.316, 20.47], [10.39, 2.89, 20.885], [5.208, 2.781, 23.017], [5.119, 2.727, 20.922], [3.226, 7.754, 19.582], [1.972, 9.583, 17.51], [1.072, 4.532, 22.739], [1.399, 6.279, 24.557], [3.841, 6.282, 24.493], [2.37, 10.298, 20.177], [6.646, 9.782, 24.544], [8.372, 1.845, 17.575], [10.279, 9.853, 20.919], [9.043, 4.538, 22.534], [3.795, 4.536, 22.536], [9.087, 6.281, 24.497], [7.746, 3.783, 19.921], [1.074, 8.026, 22.737], [4.938, 7.832, 16.339], [5.207, 9.783, 23.02], [10.262, 2.427, 17.239], [4.048, 9.575, 16.173], [6.324, 8.033, 22.727], [2.684, 5.12, 19.259], [8.252, 6.251, 17.044], [6.904, 3.076, 18.468], [6.7, 10.157, 16.695], [1.495, 6.348, 17.275], [0.403, 7.485, 10.849], [0.875, 8.933, 15.358], [3.322, 1.666, 15.412], [5.087, 6.03, 20.83], [2.069, 8.9, 19.145], [6.879, 9.872, 18.555], [8.737, 9.479, 18.38], [2.81, 6.858, 14.8], [9.186, 2.654, 15.342], [1.989, 10.294, 12.332], [8.214, 5.379, 15.021], [2.567, 10.514, 15.671], [0.287, 10.218, 12.886], [9.821, 9.179, 14.073], [2.351, 1.478, 12.03], [6.849, 7.296, 16.648], [6.372, 1.107, 19.136], [9.287, 4.196, 14.255], [9.616, 7.404, 16.224], [2.734, 4.041, 16.89], [0.153, 0.964, 18.583], [5.109, 3.73, 18.578]]}, "run_times": ["melt and quench of 2 cells with the learned potential PET-MAD, 64 runs (171 atoms): 3,231 to 6,951 s each on 4 vCPUs (AMD EPYC).", "r²SCAN relaxation, 127 runs (171 atoms): 97 to 907 s each on 16 vCPUs (AMD EPYC, Intel Xeon).", "HSE06 single point, 4 runs (171 atoms): 388 to 1,281 s each on 16 vCPUs (AMD EPYC, Intel Xeon)."]}